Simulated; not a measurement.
{"formula": "Nb12NiAl3", "space_group": "Pmmm", "property": "electric field gradients and quadrupole couplings", "method": {"name": "r²SCAN", "program": "our DFT code", "known_error": "In our tests on 74 crystals, none a known magnet or with a U, 83 quadrupole couplings lay typically 10% from the measured ones, but small ones can be far off, and in four salts with nearly degenerate d orbitals Fe's Mössbauer splittings were mostly 1.6 to 3 times too large."}, "notes": ["The gradients are for atoms at rest. Vzz is the tensor's principal value of largest size. A coupling is the size of eQVzz/h, for the isotope's tabulated quadrupole moment Q (Stone, IAEA, INDC(NDS)-0833, 2021). A site's number counts its element's sites in the structure's order.", "The gradient at Ni is less sure than the known error says. In our repeats of gradients over 0.3 × 10²¹ V/m² that passed our other checks, our DFT code's and VASP's sizes differed by over a quarter at 17 of 48 sites of Ni and 12 of 44 of Ir, against 4% of all others.", "The gradients are those of the magnetic state, whose order, uneven filling of the orbitals or slight distortion can give a site a gradient or an asymmetry that the structure's symmetry forbids. Where it makes a site's atoms differ, the largest is given. An NQR line leaves out the hyperfine field of that order, which would split it."], "caution": "Some of these results are doubtful; see the notes after them.", "structure": {"cell": {"a": 5.137, "b": 5.162, "c": 10.335}, "sites": [["Nb", "2m", 0, 0.256, 0], ["Nb", "2n", 0, 0.2436, 0.5], ["Nb", "2s", 0.5, 0, 0.1187], ["Nb", "2s", 0.5, 0, 0.3711], ["Nb", "4x", 0.2511, 0.5, 0.245], ["Ni", "1f", 0.5, 0.5, 0], ["Al", "1h", 0.5, 0.5, 0.5], ["Al", "2q", 0, 0, 0.2511]], "relaxed_in": "r²SCAN", "starting_structure": "a calculated one from the Alexandria database"}, "values": {"sites": {"Nb1": {"Vzz_1e21_V_per_m2": 9.1, "asymmetry": 0.35, "isotope": "93Nb", "quadrupole_coupling_size_MHz": 70.4, "highest_NQR_line_MHz": 11.6}, "Nb2": {"Vzz_1e21_V_per_m2": 16.1, "asymmetry": 0.13, "isotope": "93Nb", "quadrupole_coupling_size_MHz": 124, "highest_NQR_line_MHz": 20.7}, "Nb3": {"Vzz_1e21_V_per_m2": 16.2, "asymmetry": 0.04, "isotope": "93Nb", "quadrupole_coupling_size_MHz": 125, "highest_NQR_line_MHz": 20.8}, "Nb4": {"Vzz_1e21_V_per_m2": 9.23, "asymmetry": 0.02, "isotope": "93Nb", "quadrupole_coupling_size_MHz": 71.5, "highest_NQR_line_MHz": 11.9}, "Nb5": {"Vzz_1e21_V_per_m2": 14.2, "asymmetry": 0.03, "isotope": "93Nb", "quadrupole_coupling_size_MHz": 110, "highest_NQR_line_MHz": 18.3}, "Ni": {"Vzz_1e21_V_per_m2": 0.38, "asymmetry": 0.07, "isotope": "61Ni", "quadrupole_coupling_size_MHz": 1.48, "highest_NQR_line_MHz": 0.738}, "Al1": {"Vzz_1e21_V_per_m2": -0.16, "asymmetry": 0.47, "Vzz_axis": "along b", "isotope": "27Al", "quadrupole_coupling_size_MHz": 0.576, "highest_NQR_line_MHz": 0.166}, "Al2": {"Vzz_1e21_V_per_m2": -0.1, "asymmetry": 0.37, "Vzz_axis": "along a", "isotope": "27Al", "quadrupole_coupling_size_MHz": 0.354, "highest_NQR_line_MHz": 0.104}}}, "ground_state": {"method": "r²SCAN", "program": "our DFT code", "energy_above_hull_meV_per_atom": 41, "magnetic_order": "ferromagnetic", "kind_of_order_is_decided_in_this_method": false}, "notes_on_the_results": {"notes": ["At Al2, a coarser mesh of k-points changes the gradient by 5%.", "By Löwdin's projections, Al1's p orbital along the axis of Vzz holds 0.81 electrons, and the two across it 0.81 each on average; Al2's p orbital along the axis of Vzz holds 0.82 electrons, and the two across it 0.81 each on average. These counts move charge from anions to cations, so they compare only between sites with like neighbours, and to about 0.03 electron. In our tests an imbalance of under 0.2 electron followed the gradient poorly.", "At Nb1, Nb2, Nb3, Nb4, Nb5 and Ni, a coarser mesh of k-points may change the gradient by up to a quarter, or by 0.04 × 10²¹ V/m² where it is small.", "The remaining notes are on the crystal's structure and ground state.", "The magnetic order is undecided, since the lowest states are too close to rank with confidence. DFT often gives a metal weak moments that the real one lacks, so this one's may not be real."]}, "run_times": {"this_property": ["Our DFT code, r²SCAN single point with electric field gradients, 2 runs (16 atoms, spin-polarised): 38 s (320 k-points) and 96 s (648 k-points) on 16 vCPUs (AMD EPYC).", "Our DFT code, r²SCAN single point (16 atoms, 320 k-points, spin-polarised): 62 s on 16 vCPUs (AMD EPYC).", "Together these used 52 vCPU-minutes."]}}